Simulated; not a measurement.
{"formula": "IrZn2Si", "space_group": "P6_3/mmc", "property": "electric field gradients and quadrupole couplings", "method": {"name": "r²SCAN", "program": "dft", "known_error": "These runs use's own PAW data, which differ from the ground state's."}, "notes": ["The gradients are for atoms at rest. Vzz is the tensor's principal value of largest size. A coupling is the size of eQVzz/h, for the isotope's tabulated quadrupole moment Q (Stone, IAEA, INDC(NDS)-0833, 2021).", "Spin–orbit coupling is left out, which can move the gradients at and beside Ir. In our tests it moved some heavy elements' by next to nothing, and Bi's in Bi₂Se₃ by over half."], "caution": "Some of these results are doubtful; see the notes after them.", "structure": {"cell": {"a": 4.048, "c": 8.275}, "sites": [["Ir", "2c", "1/3", "2/3", 0.25], ["Zn", "4f", "1/3", "2/3", 0.5727], ["Si", "2b", 0, 0, 0.25]], "relaxed_in": "r²SCAN", "starting_structure": "a calculated one from the Open Quantum Materials Database"}, "values": {"sites": {"Ir": {"Vzz_1e21_V_per_m2": -2.15, "asymmetry": 0.0, "Vzz_axis": "along c", "isotope": "191Ir", "quadrupole_coupling_size_MHz": 42.5, "highest_NQR_line_MHz": 21.2}, "Zn": {"Vzz_1e21_V_per_m2": -2.62, "asymmetry": 0.0, "isotope": "67Zn", "quadrupole_coupling_size_MHz": 7.74, "highest_NQR_line_MHz": 2.32}, "Si": {"Vzz_1e21_V_per_m2": 8.75, "asymmetry": 0.0}}}, "ground_state": {"method": "r²SCAN", "program": "dft", "energy_above_hull_meV_per_atom": 0, "magnetic_order": "none"}, "notes_on_the_results": {"notes": ["By Löwdin's projections in the DFT code, Ir's d orbitals hold 8.38 electrons, and dxy + dx²−y² − (dxz + dyz)/2 − dz² is −0.08, with z along the axis of Vzz. These counts move charge from anions to cations, so they compare only between sites with like neighbours, and to about 0.03 electron. A positive imbalance makes Vzz more positive, but uneven p orbitals, which aren't counted, often outweigh it.", "The gradient at Ir is less sure than the known error says.", "At Zn and Si, a coarser mesh of k-points may change the gradient by up to a quarter, or by 0.04 × 10²¹ V/m² where it is small."]}, "run_times": {"this_property": ["r²SCAN single point with electric field gradients (8 atoms, 4,000 k-points): 32 s on 4 vCPUs (Intel Xeon).", "r²SCAN single point with electric field gradients on a coarser k-mesh as a check (8 atoms, 2,048 k-points): 32 s on 4 vCPUs (Intel Xeon).", "r²SCAN single point (8 atoms, 864 k-points): 15 s on 4 vCPUs (AMD EPYC).", "Together these used 5.3 vCPU-minutes."]}}